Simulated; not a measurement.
{"formula": "Mg12In3Sn", "space_group": "P4/mmm", "property": "Bader charges", "method": {"name": "r²SCAN, with Bader's analysis of the density", "program": "our DFT code", "known_error": "In our tests on over 100 crystals, our DFT code's and VASP's mean charges of an element differed by 0.01 e in the median, and by about 0.3 e at most, in perchlorates, where our DFT code's match a calculation with all the electrons."}, "notes": ["Sites are numbered by element in the order of the structure's list, and are given only where an element's atoms differ by 0.05 e or more.", "A Bader charge is not an oxidation state: in a salt it's usually smaller, and in an alloy it also counts how the atoms share the space.", "Our own script averages the atoms' charges, and gives any maximum of the density on a bond between two like atoms of a non-metal or metalloid to those atoms.", "Electrons between the atoms, as in an electride, count as an atom's unless the density has a maximum there.", "The values leave out spin–orbit coupling."], "values": {"mean_charges_e": {"Mg": 1.15, "In": -3.43, "Sn": -3.47}, "charges_of_unlike_sites_e": {"Mg1": 1.13, "Mg2": 1.19, "Mg3": 1.17, "Mg4": 1.14, "Mg5": 1.13, "In1": -3.38, "In2": -3.46}, "mean_basin_volumes_Å3": {"Mg": 10.8, "In": 56.3, "Sn": 57.1}}, "structure": {"cell": {"a": 4.456, "c": 17.894}, "sites": [["Mg", "1a", 0, 0, 0], ["Mg", "1b", 0, 0, 0.5], ["Mg", "2g", 0, 0, 0.2502], ["Mg", "4i", 0, 0.5, 0.1252], ["Mg", "4i", 0, 0.5, 0.3743], ["In", "1c", 0.5, 0.5, 0], ["In", "2h", 0.5, 0.5, 0.2495], ["Sn", "1d", 0.5, 0.5, 0.5]], "relaxed_in": "r²SCAN", "starting_structure": "a calculated one from the Alexandria database"}, "ground_state": {"method": "r²SCAN", "program": "our DFT code", "energy_above_hull_meV_per_atom": 14, "magnetic_order": "none"}, "run_times": {"this_property": ["Our DFT code, r²SCAN single point with Bader charges (16 atoms, 676 k-points): 19 s on 16 vCPUs (AMD EPYC)."]}}